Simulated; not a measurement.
{"formula": "SrIn2SnBr6", "space_group": "R3", "property": "band gap", "method": {"name": "HSE06, without phonons or spin–orbit coupling, but for the values that name the coupling", "program": "dft", "known_error": "In our tests on 31 oxides and halides of Zn, Cd, Ga, In, Ge, Sn or Sb, HSE06's gap was nearly always narrower than the measured one, by 0.55 eV on average."}, "notes": ["The change that spin–orbit coupling makes to the gap is from HSE06 made self-consistent with it.", "Coordinates of k are in the reciprocal axes of the conventional cell."], "caution": "The crystal's structure or ground state is in some doubt; see the notes after the results.", "values": {"band_gap_eV": 3.31, "gap_type": "direct", "valence_top_at": "zone-boundary point k = (0, 0, 1.5)", "conduction_bottom_at": "zone-boundary point k = (0, 0, 1.5)", "least_direct_gap_eV": 3.31, "band_gap_with_spin_orbit_eV": 3.26, "least_direct_gap_with_spin_orbit_eV": 3.26}, "structure": {"cell": {"a": 8.219, "c": 18.525}, "sites": [["Sr", "3a", 0, 0, 0], ["In", "3a", 0, 0, 0.2292], ["In", "3a", 0, 0, 0.7309], ["Sn", "3a", 0, 0, 0.5021], ["Br", "9b", 0.0387, 0.407, 0.7736], ["Br", "9b", 0.038, 0.6189, 0.2678]], "relaxed_in": "r²SCAN+rVV10", "starting_structure": "a calculated one from the Alexandria database"}, "ground_state": {"method": "r²SCAN+rVV10", "program": "dft", "energy_above_hull_meV_per_atom": 78, "band_gap_eV": 2.82, "band_gap_with_spin_orbit_eV": 2.77, "magnetic_order": "none"}, "notes_on_the_results": {"notes": ["The remaining notes are on the crystal's structure and ground state.", "The crystal's relaxation moved far from the starting structure."]}, "run_times": {"this_property": ["HSE06 single point with band energies, 2 runs (10 atoms): 21 s (16 k-points, bands at 1 k-point) and 28 s (3×3×3 k-mesh, bands at 3 k-points) on 16 vCPUs (Intel Xeon).", "HSE06+SOC single point with band energies (10 atoms, 16 k-points, bands at 1 k-point): 48 s on 16 vCPUs (AMD EPYC).", "Together these used 26 vCPU-minutes."]}}